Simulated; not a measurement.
{"formula": "Rb2PbF4", "space_group": "Pbam", "property": "effective masses", "method": {"name": "r²SCAN without spin–orbit coupling or phonons, as the bare bands' conductivity masses, averaged over each edge's carriers at 300 K", "program": "The DFT code and BoltzTraP2 26.3.1"}, "notes": ["A carrier's mass is the harmonic mean over directions.", "The distance to the next band is the least at one k-point, among the states within 0.1 eV of the edge.", "Spin–orbit coupling on its heavy atoms can change the masses markedly.", "Coordinates of k are in the reciprocal axes of the conventional cell.", "The remaining notes are on the crystal's structure and ground state.", "Without spin–orbit coupling, the gap in r²SCAN of a halide of Tl or Pb is typically about 10% too narrow.", "With spin–orbit coupling a gap in r²SCAN is usually too narrow, so it needn't be nearer the real one than the gap without."], "caution": "Some of these results are doubtful; see the notes after them.", "structure": {"cell": {"a": 6.813, "b": 11.238, "c": 3.921}, "sites": [["Rb", "4g", 0.064, 0.3189, 0], ["Pb", "2b", 0, 0, 0.5], ["F", "4g", 0.2162, 0.046, 0], ["F", "4h", 0.1456, 0.8044, 0.5]], "relaxed_in": "r²SCAN", "starting_structure": "a calculated one from the Alexandria database"}, "values": {"electron_mass_mₑ": 1.1, "electron_masses_by_direction_mₑ": {"along c": 0.6, "along a": 1.1, "along b": 4.5}, "electron_density_of_states_mass_mₑ": 1.9, "effective_density_of_conduction_states_at_300_K_per_cm3": 6.8e+19, "conduction_bottom_at": "zone-boundary point k = (0.5, 0.5, 0)", "distance_to_the_next_conduction_band_eV": 0.0, "hole_mass_mₑ": 4.3, "hole_masses_by_direction_mₑ": {"along c": 1.7, "along b": 19, "along a": 29}, "hole_density_of_states_mass_mₑ": 8.5, "effective_density_of_valence_states_at_300_K_per_cm3": 6.2e+20, "valence_top_at": "near k = (0.2, 0, 0.5)", "distance_to_the_next_valence_band_eV": 0.0}, "ground_state": {"method": "r²SCAN", "program": "dft", "energy_above_hull_meV_per_atom": 20, "magnetic_order": "none"}, "notes_on_the_results": {"notes": ["Two bands meet at the conduction bottom, to within 5 meV."], "on_the_method": {"known_error": "We have no test on bands as narrow as its holes', whose masses depend strongly on the functional, and whose real carriers often hop as small polarons."}}, "run_times": {"this_property": ["r²SCAN single point with band energies, 2 runs (14 atoms, 30 k-points): 10 s (bands at 1 k-point) and 19 s (bands at 42 k-points) on 4 vCPUs (Intel Xeon).", "r²SCAN single point with band energies, 4 runs (14 atoms, 30 k-points): from 11 s (bands at 149 k-points) to 18 s (bands at 207 k-points) on 16 vCPUs (AMD EPYC), summing to 59 s.", "BoltzTraP2, band interpolation and Boltzmann transport (14 atoms, 4 bands, 358 irreducible k-points): 5 s on 4 vCPUs (AMD EPYC).", "Together these used 18 vCPU-minutes."]}}